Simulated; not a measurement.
{"formula": "Au2HfAl", "space_group": "Fm-3m", "property": "relaxed structure and ground state", "method": {"name": "vdW-DF2", "program": "VASP 6.6.1", "in_general": "The crystal is relaxed with density functional theory in VASP, a plane-wave PAW code, using vdW-DF2, a nonlocal van der Waals functional, with spin. DFT starts from a learned potential's guess (PET-MAD or PET-OMat) where that lies near the starting structure, and from the starting structure too where the guess goes far. A few collinear magnetic orders are tried wherever a moment survives, and the relaxation keeps the starting symmetry unless such an order lowers it. All this is at 0 K, for perfectly ordered crystals, without zero-point energy, spin–orbit coupling or a Hubbard U. VASP gives the energies, forces and stresses, and our own optimiser moves the atoms and the cell, with the stress corrected for the finite cutoff."}, "values": {"volume_Å3_per_atom": 19.56, "density_g_per_cm3": 12.72, "formation_energy_eV_per_atom": -0.427, "band_gap_eV": 0.0, "magnetic_order": "none"}, "structure": {"cell": {"a": 6.789}, "sites": [["Au", "8c", 0.25, 0.25, 0.25], ["Hf", "4a", 0, 0, 0], ["Al", "4b", 0.5, 0.5, 0.5]], "relaxed_in": "vdW-DF2", "starting_structure": "a calculated one from the Materials Project", "before_relaxation": {"space_group": "Fm-3m", "cell": {"a": 6.624}, "sites": [["Au", "8c", 0.25, 0.25, 0.25], ["Hf", "4a", 0, 0, 0], ["Al", "4b", 0.5, 0.5, 0.5]]}}, "notes_on_the_results": {"notes": ["Relaxed Au₂HfAl: space group Fm-3m, 4 atoms in the primitive cell, 19.56 Å³ per atom, 12.72 g/cm³", "Neighbours: Au has 4 Al at 2.94 Å, 4 Hf at 2.94 Å and 6 Au at 3.39 Å. Hf has 8 Au at 2.94 Å and 6 Al at 3.39 Å. Al has 8 Au at 2.94 Å and 6 Hf at 3.39 Å.", "Formation energy: −0.427 eV per atom, from fcc Au (space group Fm-3m), hcp Hf (space group P6_3/mmc) and fcc Al (space group Fm-3m).", "Magnetism: no moments. No lower state came from starting with parallel spins.", "Band gap (vdW-DF2): none, so it is a metal. The density of states at the Fermi level, averaged over about 0.1 eV, is 0.36 per eV per atom."]}, "run_times": {"this_calculation": ["VASP, vdW-DF2 single point, 3 runs (4 atoms, light settings): from 23 s (7×7×7 k-mesh) to 69 s (7×7×7 k-mesh, spin-polarised) on 16 vCPUs (AMD EPYC), summing to 1.9 min.", "The learned potential PET-OMat, finite-difference Hessian to precondition DFT's relaxation, 2 runs (4 atoms): 13 s each on 4 vCPUs (AMD EPYC).", "VASP, vdW-DF2 relaxation, 2 runs (4 atoms, 3 steps): 63 s (7×7×7 k-mesh) and 2.8 min (11×11×11 k-mesh) on 16 vCPUs.", "VASP, vdW-DF2 single point with band energies (4 atoms, 8×8×8 k-mesh, bands at 68 k-points): 47 s on 16 vCPUs (AMD EPYC).", "Together these used 1.8 vCPU-hours."]}}